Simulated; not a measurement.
{"series": "Permittivity and gap: perovskite CaTiO₃ with 1 M for Ti and 1 interstitial H in 8 formula units, in the lowest arrangement found, stress-free", "what_changes": "M", "about": "These values are gathered from the members' own records, and the series may have further members that aren't given here. A pair of members is compared in the methods that have both. The methods disagree on it if two put it in opposite orders, each by more than any stated margin, and it's otherwise too close to tell if one is within that margin. Signs are counted likewise. A percentage is null where the mean size is within the margin. Agreement between methods doesn't show that they're right.", "quantities": [{"quantity": "1000 over the mean static permittivity", "methods_and_checks": ["DFT in VASP at 0 K, in small ordered cells, from structures that the learned potential PET-MAD proposed. Each functional has its own relaxations. A ferroelectric cell's permittivity is that of one frozen domain. So a dopant or strain that makes it more polar can lower it here, and yet raise it at room temperature, by bringing the Curie point nearer. No such permittivity has a check against measurements. Of the checks against measurements that bear on such cells, r²SCAN+rVV10 passed 2 and missed 3, as the members' records say. It missed the check of changes with doping and alloying. A doped cell is one arrangement in one shape of cell, either of which can decide the sign of a change. Undoped CaTiO₃'s permittivity in r²SCAN+rVV10 is about 290 to 590 along its axes, against a measured 170 at room temperature (quoted by Železný and others)."], "members": [{"member": "Al", "note": "By formal charges, its ions' shifts give a polarisation in µC/cm² of 5.3 in r²SCAN+rVV10, 6.3 in PBEsol and 4.9 in the LDA. Its own record lists a doubt.", "r²SCAN+rVV10": 7.3, "PBEsol": 5.9, "LDA": 10.5}, {"member": "Ga", "note": "By formal charges, its ions' shifts give a polarisation in µC/cm² of 5.1 in r²SCAN+rVV10, 6.1 in PBEsol and 4.2 in the LDA. Its own record lists a doubt.", "r²SCAN+rVV10": 6.7, "PBEsol": 5.6, "LDA": 9.7}, {"member": "In", "note": "By formal charges, its ions' shifts give a polarisation in µC/cm² of 10.2 in r²SCAN+rVV10, 10.9 in PBEsol and 8 in the LDA. Its own record lists a doubt.", "r²SCAN+rVV10": 9.0, "PBEsol": 10.3, "LDA": 9.7}, {"member": "Sc", "note": "By formal charges, its ions' shifts give a polarisation in µC/cm² of 9.7 in r²SCAN+rVV10, 10.8 in PBEsol and 7.7 in the LDA. Its own record lists a doubt.", "r²SCAN+rVV10": 9.9, "PBEsol": 8.7, "LDA": 9.6}, {"member": "Y", "note": "By formal charges, its ions' shifts give a polarisation in µC/cm² of 12.5 in r²SCAN+rVV10, 12.9 in PBEsol and 10.3 in the LDA. Its own record lists a doubt.", "r²SCAN+rVV10": 13.4, "PBEsol": 14.1, "LDA": 9.5}], "agreement": {"margin": 0.3, "all methods": {"on_each_member's_sign": {"agree": 5, "disagree": 0}, "on_each_pair's_order": {"agree": 0, "disagree": 4, "too_close_to_tell": 6}}, "PBEsol against r²SCAN+rVV10": {"on_each_member's_sign": {"agree": 5, "disagree": 0}, "on_each_pair's_order": {"agree": 8, "disagree": 1, "too_close_to_tell": 1}, "mean_difference": -0.34, "mean_absolute_difference_as_percent_of_the_mean_size": 12.3, "mean_absolute_difference_in_changes_between_members_as_percent_of_their_mean_size": 45.6}, "LDA against r²SCAN+rVV10": {"on_each_member's_sign": {"agree": 5, "disagree": 0}, "on_each_pair's_order": {"agree": 1, "disagree": 3, "too_close_to_tell": 6}, "mean_difference": 0.54, "mean_absolute_difference_as_percent_of_the_mean_size": 24.0, "mean_absolute_difference_in_changes_between_members_as_percent_of_their_mean_size": 109.4}}}, {"quantity": "the permittivity between fields of ±1 MV/cm along the most polarisable axis", "methods_and_checks": ["DFT in VASP at 0 K, in small ordered cells, from structures that the learned potential PET-MAD proposed. Each functional has its own relaxations. Of the checks against measurements that bear on such cells, r²SCAN+rVV10 passed none and missed 1, as the members' records say. A doped cell is one arrangement in one shape of cell, either of which can decide the sign of a change."], "members": [{"member": "Al", "note": "Its own record lists a doubt.", "r²SCAN+rVV10": 112.0, "PBEsol": 122.0, "LDA": 88.9}, {"member": "Ga", "note": "Its own record lists a doubt.", "r²SCAN+rVV10": 151.0, "PBEsol": 168.0, "LDA": 117.0}, {"member": "In", "note": "Its own record lists a doubt.", "r²SCAN+rVV10": 116.0, "PBEsol": 125.0, "LDA": 101.0}, {"member": "Sc", "note": "Its own record lists a doubt.", "r²SCAN+rVV10": 100.0, "PBEsol": 108.0, "LDA": 85.4}, {"member": "Y", "note": "The field switches it in every functional. Its own record lists a doubt.", "r²SCAN+rVV10": 134.0, "PBEsol": 144.0, "LDA": 126.0}], "agreement": {"margin": 3.8, "all methods": {"on_each_member's_sign": {"agree": 5, "disagree": 0}, "on_each_pair's_order": {"agree": 7, "disagree": 1, "too_close_to_tell": 2}}, "PBEsol against r²SCAN+rVV10": {"on_each_member's_sign": {"agree": 5, "disagree": 0}, "on_each_pair's_order": {"agree": 9, "disagree": 0, "too_close_to_tell": 1}, "mean_difference": 10.8, "mean_absolute_difference_as_percent_of_the_mean_size": 8.8, "mean_absolute_difference_in_changes_between_members_as_percent_of_their_mean_size": 15.3}, "LDA against r²SCAN+rVV10": {"on_each_member's_sign": {"agree": 5, "disagree": 0}, "on_each_pair's_order": {"agree": 8, "disagree": 1, "too_close_to_tell": 1}, "mean_difference": -18.9, "mean_absolute_difference_as_percent_of_the_mean_size": 15.4, "mean_absolute_difference_in_changes_between_members_as_percent_of_their_mean_size": 48.8}}}, {"quantity": "the gap, in eV", "methods_and_checks": ["DFT in VASP at 0 K, in small ordered cells, from structures that the learned potential PET-MAD proposed. Each functional has its own relaxations, but for the hybrids and any G₀W₀, which are on the r²SCAN+rVV10 structures. Of the checks against measurements that bear on such cells, HSE06 passed 1 and missed none, as the members' records say. A doped cell is one arrangement in one shape of cell, either of which can decide the sign of a change."], "members": [{"member": "Al", "note": "Its own record lists a doubt.", "r²SCAN+rVV10": 2.77, "PBEsol": 2.42, "LDA": 2.45, "HSE06": 3.95, "dielectric-dependent hybrid": 3.98}, {"member": "Ga", "note": "Its own record lists a doubt.", "r²SCAN+rVV10": 2.83, "PBEsol": 2.46, "LDA": 2.43, "HSE06": 3.98, "dielectric-dependent hybrid": 4.01}, {"member": "In", "note": "Its own record lists a doubt.", "r²SCAN+rVV10": 2.76, "PBEsol": 2.42, "LDA": 2.28, "HSE06": 3.92, "dielectric-dependent hybrid": 4.02}, {"member": "Sc", "note": "Its own record lists a doubt.", "r²SCAN+rVV10": 2.78, "PBEsol": 2.37, "LDA": 2.31, "HSE06": 3.94, "dielectric-dependent hybrid": 3.99}, {"member": "Y", "note": "Its own record lists a doubt.", "r²SCAN+rVV10": 2.95, "PBEsol": 2.59, "LDA": 2.42, "HSE06": 4.14, "dielectric-dependent hybrid": 4.28}], "agreement": {"margin": 0.02, "all methods": {"on_each_member's_sign": {"agree": 5, "disagree": 0}, "on_each_pair's_order": {"agree": 2, "disagree": 3, "too_close_to_tell": 5}}, "PBEsol against r²SCAN+rVV10": {"on_each_member's_sign": {"agree": 5, "disagree": 0}, "on_each_pair's_order": {"agree": 7, "disagree": 0, "too_close_to_tell": 3}, "mean_difference": -0.366, "mean_absolute_difference_as_percent_of_the_mean_size": 13.0, "mean_absolute_difference_in_changes_between_members_as_percent_of_their_mean_size": 36.4}, "LDA against r²SCAN+rVV10": {"on_each_member's_sign": {"agree": 5, "disagree": 0}, "on_each_pair's_order": {"agree": 4, "disagree": 1, "too_close_to_tell": 5}, "mean_difference": -0.44, "mean_absolute_difference_as_percent_of_the_mean_size": 15.6, "mean_absolute_difference_in_changes_between_members_as_percent_of_their_mean_size": 113.6}, "HSE06 against r²SCAN+rVV10": {"on_each_member's_sign": {"agree": 5, "disagree": 0}, "on_each_pair's_order": {"agree": 7, "disagree": 0, "too_close_to_tell": 3}, "mean_difference": 1.17, "mean_absolute_difference_as_percent_of_the_mean_size": 41.4, "mean_absolute_difference_in_changes_between_members_as_percent_of_their_mean_size": 22.7}, "dielectric-dependent hybrid against r²SCAN+rVV10": {"on_each_member's_sign": {"agree": 5, "disagree": 0}, "on_each_pair's_order": {"agree": 5, "disagree": 0, "too_close_to_tell": 5}, "mean_difference": 1.24, "mean_absolute_difference_as_percent_of_the_mean_size": 43.9, "mean_absolute_difference_in_changes_between_members_as_percent_of_their_mean_size": 79.5}}}]}